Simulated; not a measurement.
{"material": "amorphous In₅₄Sn₄₆ oxide", "family": "amorphous oxide semiconductors", "design": {"base": "In", "second": "Sn", "second_percent": 46, "third": null, "third_percent": 0, "fourth": null, "fourth_percent": 0}, "nominal_atomic_percent": {"In": 19.78, "O": 63.37, "Sn": 16.85}, "method": "One cell of this glass, which learned potentials quenched from the melt and DFT then relaxed. One cell's values scatter about the glass's. Springs kept the hot anions from pairing. So fast a quench leaves more disorder than a real glass has, and the composition may really crystallise or unmix. VASP then calculated the cells in r²SCAN+rVV10 at one k-point, without spin. A cell counts as relaxed if no force is over 0.15 eV/Å. A learned potential proposes how the ions follow a strain or a field, and directions in which it slides are pinned. That can leave one cell's modulus a fifth too high. The moduli are Voigt's averages, an upper bound. Neighbours are counted within 1.32 times the cation's usual distance to its three nearest anions, and their means are over the cations. The mean bond length averages each kind of bond's median. The formation energy is from the elements' crystals and molecules, whose runs had their own cutoff and k-meshes, with no correction. The electrons' responses are plain r²SCAN's. The spectrum is of independent electrons on a finer mesh, with the empty bands raised by HSE06's shift. Tauc's line is fitted where α is 30,000 to 200,000 per cm, and no gap is given where it ends well below the cells' lowest transitions. The index is at 633 nm, from ε∞ in a finite field, with that spectrum's dispersion.", "check_against_measurements": {"summary": "Against measurements on dense films and bulk glasses of oxides and oxynitrides, this method's mean error, and its root-mean-square error in a change, were: density 1% low and 5% (45 cases); Young's modulus 18% low and 21% (29 cases); index 1% high and 3% (34 cases); dielectric constant κ 3% low and 37% (76 cases); Tauc gap 13% low and 23% (31 cases, and 1 with no value). Over amorphous materials of all sorts, they were 1% high and 2% for 50 bond lengths, and 1% high and 13% for 53 coordination numbers. No formation energy or thermal conductivity was compared.", "properties": {"density": {"bar": "met", "least_change_taken_as_resolved": "12%"}, "Young's modulus": {"bar": "missed, with an error in a change of 21% (23% among films), against a bar of 11% and 64% for predicting no change", "least_change_taken_as_resolved": "26%"}, "refractive index": {"bar": "missed, with an error in a change of 4.1% among films, against a bar of 3.5% and 19% for predicting no change", "least_change_taken_as_resolved": "7%"}, "dielectric constant κ": {"bar": "missed, with an error in a change of 37% (45% among films), against a bar of 15% and 90% for predicting no change", "least_change_taken_as_resolved": "57%"}, "mean bond length": {"bar": "missed, with an error in a change of 2.7% among films, against a bar of 2% and 22% for predicting no change", "least_change_taken_as_resolved": "4%"}, "mean coordination number": {"bar": "missed, with an error in a change of 13% (15% among films), against a bar of 10% and 69% for predicting no change", "least_change_taken_as_resolved": "17%"}}}, "atoms_in_the_cell": {"In": 20, "O": 64, "Sn": 17}, "density_g_per_cm3": 6.641, "youngs_modulus_gpa": 111.468, "mean_coordination": 5.784, "mean_bond_length_angstrom": 2.118, "formation_energy_ev_per_atom": -1.759, "bulk_modulus_gpa": 100.571, "shear_modulus_gpa": 42.375, "failures": [], "structure_from_the_learned_potential": {"cubic_cell_side_angstrom": 11.038, "positions_angstrom": {"In": [[6.299, 7.849, 5.848], [0.221, 0.71, 5.578], [10.306, 4.145, 6.621], [5.318, 6.181, 0.297], [6.058, 9.369, 2.33], [1.465, 3.661, 3.645], [3.013, 2.171, 6.176], [9.319, 4.058, 2.826], [3.504, 9.762, 4.921], [6.721, 4.205, 5.704], [8.963, 6.444, 0.193], [3.206, 0.87, 2.628], [8.739, 9.207, 8.071], [0.97, 1.929, 9.073], [8.693, 9.724, 4.733], [5.095, 0.435, 7.751], [10.968, 6.612, 3.692], [7.273, 0.115, 10.256], [3.744, 6.63, 3.556], [9.509, 1.01, 1.914]], "O": [[4.043, 2.391, 7.939], [5.003, 0.024, 3.353], [9.698, 4.376, 0.339], [7.226, 8.33, 3.971], [7.609, 3.862, 9.298], [3.545, 6.487, 1.443], [6.29, 7.406, 7.955], [8.32, 2.276, 3.089], [10.842, 2.024, 10.858], [4.4, 8.52, 6.424], [5.667, 2.794, 4.43], [10.886, 8.833, 8.514], [11.012, 2.809, 2.304], [1.631, 3.8, 6.063], [6.965, 10.628, 8.119], [7.882, 4.843, 4.092], [7.117, 6.237, 10.327], [5.45, 2.144, 1.738], [8.853, 9.647, 10.128], [9.634, 10.63, 6.598], [3.39, 4.582, 4.023], [1.083, 7.793, 2.415], [4.332, 7.725, 10.13], [2.139, 7.884, 8.157], [10.752, 4.703, 4.398], [1.993, 1.716, 4.347], [1.957, 6.792, 4.731], [6.583, 7.501, 1.536], [8.223, 1.586, 0.336], [4.499, 8.498, 3.583], [9.325, 6.618, 9.049], [1.525, 9.884, 5.879], [9.104, 6.24, 2.304], [3.032, 2.902, 1.959], [5.907, 4.867, 7.531], [9.772, 2.237, 5.968], [3.642, 10.132, 8.695], [3.292, 0.482, 0.508], [8.895, 1.217, 8.809], [5.54, 1.476, 9.795], [8.428, 5.051, 6.743], [1.482, 1.058, 7.273], [7.38, 0.32, 5.228], [0.302, 5.997, 7.088], [10.367, 0.075, 3.797], [1.085, 5.201, 1.858], [2.283, 10.191, 3.196], [5.68, 10.017, 0.277], [2.237, 2.956, 10.419], [1.018, 10.871, 9.519], [1.996, 8.868, 0.026], [6.654, 2.309, 7.062], [1.329, 5.686, 10.197], [10.636, 3.51, 8.65], [7.716, 10.72, 2.571], [8.261, 8.312, 6.344], [4.868, 4.093, 10.423], [5.854, 5.107, 2.102], [5.691, 6.132, 4.718], [4.123, 0.408, 5.961], [10.795, 7.603, 10.989], [10.27, 8.486, 4.112], [10.734, 10.41, 1.295], [3.584, 5.71, 7.581]], "Sn": [[7.132, 6.431, 3.153], [0.687, 3.749, 0.512], [0.308, 6.856, 8.884], [8.283, 1.124, 6.908], [4.773, 3.674, 2.863], [1.675, 9.884, 7.858], [10.869, 9.607, 10.527], [4.103, 2.33, 0.084], [4.218, 7.504, 8.157], [5.719, 3.285, 8.711], [0.44, 9.605, 2.985], [9.145, 2.821, 9.999], [7.553, 5.797, 8.397], [1.725, 6.924, 0.742], [3.799, 9.709, 10.68], [2.129, 5.704, 6.347], [6.674, 1.198, 3.504]]}}, "structure_relaxed_by_dft": {"cubic_cell_side_angstrom": 11.011, "positions_angstrom": {"In": [[6.285, 7.803, 5.848], [0.219, 0.713, 5.562], [10.285, 4.139, 6.593], [5.301, 6.164, 0.294], [6.045, 9.345, 2.31], [1.452, 3.656, 3.636], [3.033, 2.164, 6.136], [9.291, 4.058, 2.783], [3.493, 9.725, 4.887], [6.719, 4.18, 5.682], [8.911, 6.484, 0.215], [3.176, 0.876, 2.611], [8.715, 9.133, 8.071], [1.0, 1.947, 9.032], [8.667, 9.69, 4.737], [5.099, 0.421, 7.726], [10.936, 6.592, 3.703], [7.267, 0.11, 10.245], [3.721, 6.609, 3.561], [9.489, 1.009, 1.924]], "O": [[4.026, 2.383, 7.918], [4.979, 0.033, 3.317], [9.667, 4.396, 0.34], [7.189, 8.32, 3.963], [7.599, 3.846, 9.24], [3.532, 6.434, 1.445], [6.265, 7.405, 7.962], [8.296, 2.279, 3.1], [10.835, 2.028, 10.816], [4.36, 8.445, 6.37], [5.628, 2.78, 4.426], [10.865, 8.821, 8.486], [10.986, 2.796, 2.286], [1.628, 3.78, 6.068], [6.964, 10.575, 8.1], [7.862, 4.825, 4.072], [7.094, 6.195, 10.302], [5.465, 2.161, 1.716], [8.84, 9.622, 10.125], [9.615, 10.586, 6.594], [3.38, 4.556, 4.029], [1.1, 7.771, 2.44], [4.312, 7.707, 10.124], [2.127, 7.868, 8.158], [10.711, 4.678, 4.392], [1.984, 1.714, 4.328], [1.95, 6.764, 4.748], [6.611, 7.483, 1.509], [8.212, 1.597, 0.347], [4.451, 8.482, 3.503], [9.28, 6.666, 9.015], [1.516, 9.842, 5.843], [9.096, 6.252, 2.317], [3.026, 2.91, 1.937], [5.885, 4.868, 7.493], [9.741, 2.226, 5.967], [3.653, 10.079, 8.66], [3.282, 0.488, 0.496], [8.864, 1.219, 8.801], [5.542, 1.47, 9.768], [8.413, 5.051, 6.718], [1.494, 1.056, 7.238], [7.357, 0.315, 5.209], [0.306, 5.985, 7.076], [10.328, 0.079, 3.79], [1.073, 5.194, 1.875], [2.262, 10.176, 3.18], [5.671, 9.984, 0.263], [2.254, 2.972, 10.381], [1.041, 10.857, 9.492], [1.986, 8.852, 0.049], [6.636, 2.295, 7.033], [1.3, 5.661, 10.192], [10.613, 3.518, 8.624], [7.698, 10.694, 2.534], [8.249, 8.254, 6.33], [4.87, 4.094, 10.39], [5.855, 5.096, 2.091], [5.666, 6.112, 4.701], [4.116, 0.382, 5.944], [10.763, 7.596, 10.982], [10.232, 8.459, 4.112], [10.704, 10.378, 1.299], [3.554, 5.679, 7.652]], "Sn": [[7.117, 6.423, 3.148], [0.692, 3.76, 0.499], [0.299, 6.842, 8.869], [8.267, 1.105, 6.9], [4.763, 3.673, 2.853], [1.665, 9.862, 7.821], [10.861, 9.598, 10.501], [4.106, 2.331, 0.077], [4.197, 7.501, 8.15], [5.703, 3.282, 8.675], [0.43, 9.578, 2.989], [9.127, 2.825, 9.98], [7.534, 5.786, 8.373], [1.717, 6.91, 0.755], [3.782, 9.689, 10.654], [2.143, 5.676, 6.364], [6.653, 1.195, 3.482]]}}, "run_times": ["melt and quench on the learned potential PET-MAD-S 1.6, 6 runs (101 atoms): 7,774 to 11,897 s each on 4 vCPUs (Intel Xeon).", "r²SCAN+rVV10 relaxation in VASP, 6 runs (101 atoms): 590 to 2,194 s each on 16 vCPUs (Intel Xeon).", "r²SCAN response to a field in VASP, 4 runs (101 atoms): 1,513 to 2,432 s each on 16 vCPUs (AMD EPYC, Intel Xeon).", "r²SCAN+rVV10 force constants in VASP, 4 runs (101 atoms): 945 to 1,874 s each on 16 vCPUs (AMD EPYC, Intel Xeon).", "r²SCAN+rVV10 elastic constants in VASP, 6 runs (101 atoms): 1,116 to 2,085 s each on 16 vCPUs (AMD EPYC, Intel Xeon).", "HSE06 levels in VASP, 4 runs (101 atoms): 258 to 405 s each on 16 vCPUs (AMD EPYC, Intel Xeon).", "r²SCAN optical spectrum in VASP, 4 runs (101 atoms): 1,442 to 2,340 s each on 16 vCPUs (AMD EPYC, Intel Xeon)."]}